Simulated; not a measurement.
{"formula": "K5AgO2S", "space_group": "P4/mmm", "property": "band gap", "method": {"name": "HSE06, without phonons or spin–orbit coupling, but for the values that name the coupling", "program": "dft", "known_error": "In our tests on 80 compounds of Cu or Ag, HSE06 missed the measured gap by 0.35 eV on average, and was usually too narrow."}, "values": {"band_gap_eV": 2.93, "gap_type": "indirect", "valence_top_at": "Z", "conduction_bottom_at": "X", "least_direct_gap_eV": 3.01, "least_direct_gap_at": "Γ", "band_gap_with_spin_orbit_eV": 2.89}, "structure": {"cell": {"a": 5.166, "c": 9.114}, "sites": [["K", "1a", 0, 0, 0], ["K", "4i", 0, 0.5, 0.2394], ["Ag", "1b", 0, 0, 0.5], ["O", "2g", 0, 0, 0.2803], ["S", "1c", 0.5, 0.5, 0]], "relaxed_in": "r²SCAN+rVV10", "starting_structure": "a calculated one from the Open Quantum Materials Database"}, "ground_state": {"method": "r²SCAN+rVV10", "program": "dft", "energy_above_hull_meV_per_atom": 33, "band_gap_eV": 1.81, "magnetic_order": "none"}, "notes_on_the_results": {"notes": ["The gap with spin–orbit coupling is HSE06's, less the 0.04 eV that the coupling takes from the gap in r²SCAN on this structure."]}, "run_times": {"this_property": ["HSE06 single point with band energies (9 atoms, 75 k-points, bands at 4 k-points): 17 s on 16 vCPUs (AMD EPYC).", "r²SCAN single point, 2 runs (9 atoms): 5 s (75 k-points) and 7 s (150 k-points) on 4 vCPUs.", "r²SCAN single point with band energies, 2 runs (9 atoms, 75 k-points): 5 s (bands at 22 k-points) and 15 s (bands at 45 k-points) on 4 vCPUs (Intel Xeon).", "r²SCAN+SOC single point with band energies (9 atoms, 75 k-points, with a search for the band edges over many further k-points): 8 s on 16 vCPUs (AMD EPYC).", "Together these used 8.8 vCPU-minutes.", "Of these, the runs added for a study of the band edges with spin–orbit coupling (methods run: r²SCAN, r²SCAN+SOC) used 4.3 vCPU-minutes.", "A calculation may also rest on runs that weren't added for it."]}}